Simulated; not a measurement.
{"formula": "RbBiO2", "space_group": "C2/c", "property": "Bader charges", "method": {"name": "r²SCAN, with Bader's analysis of the density", "program": "our DFT code", "known_error": "In our tests on over 100 crystals, our DFT code's and VASP's mean charges of an element differed by 0.01 e in the median, and by about 0.3 e at most, in perchlorates, where our DFT code's match a calculation with all the electrons."}, "notes": ["A Bader charge is not an oxidation state: in a salt it's usually smaller, and in an alloy it also counts how the atoms share the space.", "Our own script averages the atoms' charges, and gives any maximum of the density on a bond between two like atoms of a non-metal or metalloid to those atoms.", "The values leave out spin–orbit coupling."], "structure": {"cell": {"a": 8.089, "b": 8.503, "c": 5.982, "beta": 123.83}, "sites": [["Rb", "4e", 0, 0.1345, 0.25], ["Bi", "4e", 0, 0.5971, 0.25], ["O", "8f", 0.1818, 0.4403, 0.2149]], "relaxed_in": "r²SCAN", "starting_structure": "a calculated one from the Materials Project"}, "values": {"mean_charges_e": {"Rb": 0.84, "Bi": 1.7, "O": -1.27}, "mean_basin_volumes_Å3": {"Rb": 25.8, "Bi": 25.6, "O": 17.1}}, "ground_state": {"method": "r²SCAN", "program": "our DFT code", "energy_above_hull_meV_per_atom": 0, "magnetic_order": "none"}, "notes_on_the_results": {"notes": ["The remaining notes are on the crystal's structure and ground state.", "Without spin–orbit coupling, a wide gap in r²SCAN of an oxide of Bi is typically within about 10% of the measured edge of absorption."]}, "run_times": {"this_property": ["Our DFT code, r²SCAN single point with Bader charges (8 atoms, 252 k-points): 10 s on 4 vCPUs (AMD EPYC)."]}}